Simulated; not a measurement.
{"material": "amorphous Mo₄₄B₂₆Zn₁₈Al₁₂", "family": "amorphous metals", "design": {"base": "Mo", "second": "B", "second_percent": 26, "third": "Zn", "third_percent": 18, "fourth": "Al", "fourth_percent": 12}, "nominal_atomic_percent": {"Al": 12.0, "B": 26.0, "Mo": 44.0, "Zn": 18.0}, "method": "One cell of this glass, which learned potentials quenched from the melt and DFT then relaxed. One cell's values scatter about the glass's. So fast a quench leaves more disorder than a real glass has, and the composition may really crystallise or unmix. VASP then calculated the cells in r²SCAN at one k-point, without spin. A cell counts as relaxed if no force is over 0.15 eV/Å. For the moduli, our DFT code relaxed the atoms of this cell further, to a tolerance of 0.01 eV/Å, in r²SCAN at one k-point, at VASP's volume and with spin treated as in VASP. No atom moved by more than 0.04 Å. Our DFT code then relaxed the atoms again under each of six strains, at ±1%. A cell gives no moduli if an atom then moves by over 0.15 Å. One k-point is coarse for a metal, so a finer mesh could move the moduli either way. The moduli are Voigt's averages, an upper bound. Neighbours are counted within the mean of their solid-angle shells (but within 0.4 Å of the sum of their covalent radii for a pair of B or P with B, Si, P or Ge), and their means are over the atoms. The mean bond length averages each kind of bond's median. The formation energy is from the elements' crystals and molecules, whose runs had their own cutoff and k-meshes, with no correction.", "check_against_measurements": {"summary": "Against measurements on amorphous metals, this method's mean error, and its root-mean-square error in a change, were: density 3% high and 9% (31 cases); Young's modulus 9% low and 17% (58 cases, and 2 with no value). Over amorphous materials of all sorts, they were 1% high and 2% for 50 bond lengths, and 1% high and 13% for 53 coordination numbers. No formation energy or thermal conductivity was compared. Magnetisations were compared almost only for alloys rich in Fe, Co and Ni. The spins start parallel, so a dilute alloy can keep a moment here and really be no ferromagnet, as Co₄₅Y₅₅ did, with 0.12 T. Moduli for which DFT relaxed the atoms under strain, as here, weren't compared with measurements. In those that were, a learned potential proposed how the atoms shift, which relaxes them less fully, and so gives stiffer values. So this record's method is probably further below measured moduli, on average, than that comparison shows.", "properties": {"density": {"bar": "missed, with an error in a change of 9%, against a bar of 5.5% and 80% for predicting no change", "least_change_taken_as_resolved": "10%"}, "Young's modulus": {"bar": "unchecked", "least_change_taken_as_resolved": "22%"}}}, "atoms_in_the_cell": {"Al": 12, "B": 26, "Mo": 44, "Zn": 18}, "density_g_per_cm3": 7.616, "youngs_modulus_gpa": 141.695, "mean_coordination": 11.66, "mean_bond_length_angstrom": 2.637, "formation_energy_ev_per_atom": 0.018, "bulk_modulus_gpa": 176.416, "shear_modulus_gpa": 51.86, "failures": [], "structure_from_the_learned_potential": {"cubic_cell_side_angstrom": 10.926, "positions_angstrom": {"Al": [[6.594, 0.311, 1.763], [0.428, 5.929, 4.776], [8.695, 9.594, 6.476], [7.195, 0.744, 4.509], [3.282, 3.623, 2.806], [6.938, 3.306, 5.245], [2.427, 9.938, 10.459], [0.485, 9.118, 8.476], [9.501, 2.254, 4.274], [9.57, 4.745, 8.777], [6.865, 7.131, 5.379], [5.113, 7.613, 3.645]], "B": [[10.133, 4.885, 0.628], [8.956, 2.468, 9.379], [4.832, 6.625, 8.266], [3.418, 2.549, 6.694], [1.83, 6.944, 1.539], [9.902, 9.699, 4.467], [1.934, 5.539, 8.962], [1.094, 1.565, 9.102], [3.555, 10.675, 5.649], [8.778, 5.15, 1.7], [7.271, 7.91, 10.003], [5.969, 3.698, 9.645], [4.389, 3.15, 5.283], [10.359, 8.431, 10.536], [3.088, 5.582, 7.633], [1.918, 4.394, 10.237], [3.333, 8.682, 4.512], [4.529, 8.365, 7.844], [1.36, 2.32, 1.939], [3.27, 4.185, 0.563], [6.089, 6.21, 7.119], [2.633, 7.689, 0.204], [2.534, 10.236, 3.987], [9.792, 8.646, 3.037], [5.877, 4.827, 0.07], [10.295, 10.109, 10.729]], "Mo": [[9.018, 6.653, 10.714], [2.558, 4.452, 5.643], [4.472, 2.175, 8.766], [2.629, 6.418, 3.656], [9.424, 7.48, 5.053], [10.903, 3.017, 10.336], [5.573, 9.511, 5.895], [5.212, 1.318, 6.28], [4.134, 6.046, 1.391], [6.776, 1.507, 9.975], [2.569, 2.227, 10.717], [8.616, 8.887, 1.076], [7.331, 3.065, 7.987], [0.832, 3.579, 3.858], [9.235, 0.087, 2.664], [10.55, 6.503, 2.346], [2.015, 3.495, 8.133], [7.585, 9.253, 3.876], [2.727, 7.606, 8.806], [10.081, 2.964, 1.871], [7.958, 6.956, 2.871], [8.023, 3.846, 10.88], [0.665, 0.688, 3.523], [5.166, 2.883, 0.768], [2.861, 1.557, 4.681], [4.787, 7.874, 10.225], [2.453, 0.628, 7.719], [3.201, 8.787, 2.148], [6.674, 8.2, 7.893], [8.859, 9.453, 9.232], [4.787, 10.49, 3.737], [5.27, 2.211, 3.417], [0.603, 9.01, 1.413], [4.065, 4.978, 9.654], [1.375, 4.648, 1.428], [5.032, 4.302, 7.158], [0.696, 6.514, 10.494], [1.037, 6.483, 7.194], [10.091, 0.754, 8.459], [2.86, 0.592, 2.001], [8.886, 0.923, 0.196], [6.842, 5.745, 9.157], [4.168, 6.948, 6.122], [0.966, 8.545, 4.131]], "Zn": [[6.618, 6.664, 0.747], [2.38, 8.982, 6.532], [4.542, 0.324, 10.866], [4.973, 5.056, 4.295], [0.325, 10.458, 6.095], [5.877, 8.836, 1.691], [7.16, 0.162, 7.747], [9.118, 4.778, 4.028], [7.633, 2.428, 2.289], [0.507, 0.71, 0.743], [0.639, 1.965, 6.124], [8.17, 5.263, 6.603], [10.639, 4.173, 6.456], [4.828, 10.394, 8.489], [6.578, 9.884, 10.379], [6.557, 4.636, 2.34], [8.817, 1.582, 6.436], [9.436, 7.223, 7.875]]}}, "structure_relaxed_by_dft": {"cubic_cell_side_angstrom": 10.939, "positions_angstrom": {"Al": [[6.691, 0.309, 1.755], [0.538, 6.091, 4.904], [8.499, 9.579, 6.41], [7.198, 0.764, 4.504], [3.353, 3.693, 2.863], [6.894, 3.273, 5.285], [2.474, 10.046, 10.404], [0.439, 9.072, 8.493], [9.56, 2.302, 4.308], [9.526, 4.86, 8.752], [6.915, 7.194, 5.403], [5.141, 7.623, 3.62]], "B": [[10.143, 4.872, 0.689], [9.047, 2.495, 9.385], [4.791, 6.629, 8.283], [3.444, 2.561, 6.674], [1.836, 6.967, 1.544], [9.84, 9.686, 4.454], [1.914, 5.454, 9.057], [1.089, 1.549, 9.167], [3.565, 10.772, 5.678], [8.787, 5.187, 1.732], [7.322, 7.874, 9.957], [6.035, 3.679, 9.677], [4.392, 3.144, 5.25], [10.313, 8.407, 10.512], [3.011, 5.562, 7.651], [1.986, 4.347, 10.323], [3.273, 8.59, 4.384], [4.394, 8.351, 7.839], [1.532, 2.298, 2.401], [3.299, 4.115, 0.59], [6.098, 6.272, 7.155], [2.522, 7.763, 0.165], [2.574, 10.24, 4.008], [9.766, 8.698, 2.92], [5.914, 4.819, 0.094], [10.357, 10.106, 10.652]], "Mo": [[9.013, 6.652, 10.815], [2.614, 4.49, 5.658], [4.565, 2.162, 8.745], [2.67, 6.411, 3.612], [9.468, 7.53, 4.942], [0.018, 3.131, 10.306], [5.517, 9.513, 5.866], [5.169, 1.314, 6.256], [4.112, 5.999, 1.393], [6.928, 1.491, 10.088], [2.667, 2.173, 10.666], [8.598, 8.95, 0.994], [7.382, 3.016, 8.03], [0.854, 3.703, 3.944], [9.219, 0.173, 2.727], [10.63, 6.466, 2.401], [2.101, 3.428, 8.185], [7.543, 9.3, 3.822], [2.631, 7.542, 8.778], [10.231, 2.91, 1.895], [7.974, 6.975, 2.836], [8.114, 3.822, 10.877], [0.63, 0.523, 3.544], [5.237, 2.862, 0.797], [2.855, 1.584, 4.575], [4.68, 7.903, 10.244], [2.405, 0.593, 7.712], [3.24, 8.859, 2.047], [6.541, 8.305, 7.964], [8.853, 9.523, 9.176], [4.823, 10.491, 3.725], [5.327, 2.217, 3.381], [0.594, 9.025, 1.333], [4.074, 4.92, 9.664], [1.39, 4.655, 1.486], [5.057, 4.296, 7.193], [0.666, 6.459, 10.552], [0.799, 6.268, 7.418], [10.107, 0.798, 8.421], [2.898, 0.551, 1.971], [9.05, 0.937, 0.209], [6.835, 5.766, 9.198], [4.184, 6.947, 6.123], [0.963, 8.657, 4.019]], "Zn": [[6.547, 6.729, 0.73], [2.441, 8.982, 6.508], [4.65, 0.26, 0.039], [5.042, 5.101, 4.309], [0.245, 10.434, 6.124], [5.863, 8.893, 1.648], [7.042, 0.171, 7.787], [9.181, 4.842, 4.058], [7.718, 2.455, 2.248], [0.614, 0.774, 0.732], [0.681, 1.956, 6.087], [8.094, 5.258, 6.622], [10.475, 4.099, 6.441], [4.694, 10.368, 8.533], [6.55, 9.85, 10.299], [6.591, 4.659, 2.355], [8.778, 1.491, 6.417], [9.295, 7.351, 7.721]]}}, "run_times": ["tight r²SCAN relaxation in our DFT code, 6 runs (100 atoms): 19 to 36 s each on 16 vCPUs (AMD EPYC).", "r²SCAN relaxations in our DFT code at a strain of each sign, 18 runs (100 atoms): 41 to 161 s each on 16 vCPUs (AMD EPYC, Intel Xeon)."]}